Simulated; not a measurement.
{"formula": "GdLuCu2O2S2", "space_group": "P4mm", "property": "relaxed structure and formation energy", "method": {"name": "r²SCAN", "program": "dft", "known_error": "On compounds other than oxides and halides in our tests, it missed measured formation enthalpies by 0.06 eV per atom and volumes by 1.6% on average. Its competing phases and elements may have used any of our builds. Put on one zero, their energies agreed within 0.13 meV per atom in nine of ten, but about one magnetic run in fifty ended in another state."}, "notes": ["A learned potential took the relaxation's first steps, and DFT finished it. No distortion of lower symmetry was looked for, except any that an order of spins or orbitals brings, so the crystal may be unstable against one.", "The hull is built from a list of measured and predicted phases of these elements, in the same method. Most of those were relaxed by a learned potential and then loosely by DFT, which in a few left the potential's cell as it was.", "In our tests the cohesive energies of 22 transition metals missed by 0.4 eV per atom on average, and a compound carries its elements' errors in proportion.", "A label such as S1 counts that element's sites, in the structure's order.", "Our list of phases has no other structure of this formula, so none was compared.", "Its gap is called direct or indirect in the zone of the magnetic cell, which is twice as large as the crystal's primitive cell and folds its bands.", "The gap in r²SCAN is typically 20 to 30% too narrow, by our tests.", "r²SCAN can choose the wrong magnetic order, or give one to a crystal that really has none."], "values": {"formation_energy_eV_per_atom": -2.191, "energy_above_hull_meV_per_atom": 42, "cohesive_energy_eV_per_atom": 5.66, "band_gap_eV": 1.8, "gap_is_direct": true, "least_direct_gap_eV": 1.8, "density_g_per_cm3": 7.68, "volume_Å3_per_atom": 15.01, "magnetic_order": "antiferromagnetic", "kind_of_order_is_decided_in_this_method": true, "net_moment_μB_per_formula_unit": 0.0, "dimensions_of_bonding": 3, "is_polar": true, "nearest_neighbours_Å": {"Lu–O": 2.18, "Gd–O": 2.26, "Cu–S": 2.38}, "neighbours": {"Gd": "4 O at 2.26 Å and 4 S at 3.10 Å [1 more S at 3.88 Å]", "Lu": "4 O at 2.18 Å and 4 S at 3.12 Å", "Cu": "4 S (2 at 2.38 and 2 at 2.41 Å) and 4 Cu at 2.68 Å [CuS₄ tetrahedron, angles 104 to 112°]", "O": "2 Lu at 2.18 Å and 2 Gd at 2.26 Å", "S1": "4 Cu at 2.38 Å and 4 Lu at 3.12 Å", "S2": "4 Cu at 2.41 Å and 4 Gd at 3.10 Å"}, "shortest_distances_of_other_pairs_Å": {"Gd–Lu": 3.53, "Lu–Cu": 3.56, "Gd–Cu": 3.58, "Gd–Gd": 3.79, "Lu–Lu": 3.79}, "lowest_mixture_of_other_formulas": [{"formula": "Cu3S2", "space_group": "P-42_1m", "share_of_atoms": 0.312, "formation_energy_eV_per_atom": -0.267, "structure_is_by_analogy": true}, {"formula": "Gd2O2S", "space_group": "P-3m1", "share_of_atoms": 0.312, "formation_energy_eV_per_atom": -3.422, "structure_is_from": "the Materials Project"}, {"formula": "Lu2O2S", "space_group": "P-3m1", "share_of_atoms": 0.312, "formation_energy_eV_per_atom": -3.457, "structure_is_from": "the Materials Project"}, {"formula": "Cu", "share_of_atoms": 0.062}], "energy_above_that_mixture_meV_per_atom": 42}, "structure": {"cell": {"a": 3.794, "c": 8.34}, "sites": [["Gd", "1a", 0, 0, 0], ["Lu", "1b", 0.5, 0.5, 0.2748], ["Cu", "2c", 0.5, 0, 0.6366], ["O", "2c", 0.5, 0, 0.1464], ["S", "1a", 0, 0, 0.465], ["S", "1b", 0.5, 0.5, 0.8146]], "relaxed_in": "r²SCAN", "before_relaxation": {"source": "a calculated one from the Open Quantum Materials Database", "space_group": "P4mm", "cell": {"a": 3.79, "c": 8.331}, "sites": [["Gd", "1a", 0, 0, 0], ["Lu", "1b", 0.5, 0.5, 0.2722], ["Cu", "2c", 0.5, 0, 0.638], ["O", "2c", 0.5, 0, 0.1461], ["S", "1a", 0, 0, 0.4649], ["S", "1b", 0.5, 0.5, 0.8169]]}}, "notes_on_the_results": {"notes": ["Through its 4 O and 4 S, Gd shares faces with 4 Gd, edges with 4 Lu and 4 Cu, and corners with 4 Gd and 8 Cu. Through its 4 O and 4 S, Lu shares faces with 4 Lu, edges with 4 Gd and 4 Cu, and corners with 4 Lu and 8 Cu. Through its 4 S, Cu shares edges with 2 Gd, 2 Lu and 4 Cu, and corners with 4 Gd, 4 Lu and 4 Cu (Cu–S–Cu 104 to 106°).", "The formation energy is relative to ferromagnetic hcp Gd, hcp Lu (ferromagnetic in r²SCAN, unlike the real metal; the moments lower that metal by about 25 meV per Lu atom), fcc Cu, O₂ molecules and orthorhombic S₈."]}, "run_times": {"relaxation_and_ground_state": ["The learned potential PET-OMat, first guess at the structure, which DFT may not use (8 atoms): 11 s on 4 vCPUs (AMD EPYC).", "r²SCAN single point, 12 runs (spin-polarised): from 12 s (8 atoms, 108 k-points, light settings) to 71 s (16 atoms, 150 k-points) on 4 vCPUs (Intel Xeon), summing to 5.4 min.", "r²SCAN relaxation (8 atoms, 72 k-points, spin-polarised, 6 steps): 39 s on 4 vCPUs (Intel Xeon).", "r²SCAN single point with band energies (16 atoms, 150 k-points, bands at 45 k-points, spin-polarised): 37 s on 16 vCPUs (Intel Xeon).", "r²SCAN single point with band energies (16 atoms, 150 k-points, bands at 3 k-points, spin-polarised): 78 s on 4 vCPUs (Intel Xeon).", "Together these used 40 vCPU-minutes."]}}